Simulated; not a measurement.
{"formula": "Sr3Rh3P", "space_group": "C2/m", "property": "relaxed structure and formation energy", "method": {"name": "r²SCAN", "program": "dft", "known_error": "On alloys and other crystals with few anions or none in our tests, it missed measured formation enthalpies by 0.05 eV per atom and volumes by 1.5% on average. Its competing phases and elements may have used any of our builds. Put on one zero, their energies agreed within 0.13 meV per atom in nine of ten, but about one magnetic run in fifty ended in another state."}, "notes": ["A learned potential took the relaxation's first steps, and DFT finished it. No distortion of lower symmetry was looked for, except any that an order of spins or orbitals brings, so the crystal may be unstable against one.", "The hull is built from a list of measured and predicted phases of these elements, in the same method. Most of those were relaxed by a learned potential and then loosely by DFT, which in a few left the potential's cell as it was.", "In our tests the cohesive energies of 22 transition metals missed by 0.4 eV per atom on average, and a compound carries its elements' errors in proportion.", "The states at the Fermi level are averaged over about 0.1 eV.", "A label such as Sr1 counts that element's sites, in the structure's order.", "The formation energy is relative to fcc Sr (ferromagnetic in r²SCAN, unlike the real metal; the moments lower that metal by about 8 meV per Sr atom), fcc Rh and black P (measured enthalpies usually start from red P or else from white P, which lies higher).", "Our list of phases has no other structure of this formula, so none was compared."], "structure": {"cell": {"a": 11.19, "b": 4.373, "c": 14.829, "beta": 109.56}, "sites": [["Sr", "4i", 0.0152, 0, 0.3833], ["Sr", "4i", 0.1052, 0, 0.9257], ["Sr", "4i", 0.2392, 0, 0.2254], ["Rh", "4i", 0.292, 0, 0.4576], ["Rh", "4i", 0.4212, 0, 0.917], ["Rh", "4i", 0.4257, 0, 0.7481], ["P", "4i", 0.2645, 0, 0.6054]], "relaxed_in": "r²SCAN", "before_relaxation": {"source": "a calculated one from the Alexandria database", "space_group": "C2/m", "cell": {"a": 11.195, "b": 4.384, "c": 14.95, "beta": 109.38}, "sites": [["Sr", "4i", 0.0137, 0, 0.3825], ["Sr", "4i", 0.1054, 0, 0.9257], ["Sr", "4i", 0.2407, 0, 0.2248], ["Rh", "4i", 0.2942, 0, 0.4578], ["Rh", "4i", 0.4172, 0, 0.917], ["Rh", "4i", 0.4271, 0, 0.7476], ["P", "4i", 0.266, 0, 0.6058]]}}, "values": {"formation_energy_eV_per_atom": -0.598, "energy_above_hull_meV_per_atom": 35, "cohesive_energy_eV_per_atom": 4.18, "band_gap_eV": 0.0, "states_at_fermi_level_per_eV_per_atom": 0.47, "unenhanced_sommerfeld_coefficient_mJ_per_K2_per_mol_of_atoms": 1.12, "density_g_per_cm3": 5.85, "volume_Å3_per_atom": 24.42, "magnetic_order": "none", "dimensions_of_bonding": 3, "is_polar": false, "nearest_neighbours_Å": {"Rh–P": 2.28, "Rh–Rh": 2.5, "Sr–Rh": 2.92}, "neighbours": {"Sr1": "7 Rh at 2.92 to 3.75 Å, 4 P (1 at 3.19, 2 at 3.26 and 1 at 3.53 Å) and 1 Sr at 3.59 Å", "Sr2": "7 Rh at 2.98 to 3.58 Å", "Sr3": "6 Rh at 2.97 to 3.64 Å and 2 P at 3.34 Å", "Rh1": "3 P (1 at 2.31 and 2 at 2.38 Å), 2 Rh at 2.84 Å and 6 Sr (1 at 2.92 and 5 at 3.29 to 3.75 Å)", "Rh2": "2 Rh at 2.50 and 2.52 Å (137° apart) and 7 Sr at 2.98 to 3.58 Å", "Rh3": "1 P at 2.28 Å, 1 Rh at 2.52 Å (P–Rh–Rh 131°) and 7 Sr at 2.97 to 3.64 Å", "P": "4 Rh (1 at 2.28, 1 at 2.31 and 2 at 2.38 Å) and 5 Sr (1 at 3.19, 2 at 3.26 and 2 at 3.34 Å)"}, "lowest_mixture_of_other_formulas": [{"formula": "SrRhP", "space_group": "P2_13", "share_of_atoms": 0.429, "formation_energy_eV_per_atom": -1.155, "structure_is_by_analogy": true}, {"formula": "SrRh2", "space_group": "Fd-3m", "share_of_atoms": 0.321, "formation_energy_eV_per_atom": -0.278, "structure_is_from": "the Materials Project"}, {"formula": "Sr5Rh2", "space_group": "C2/c", "share_of_atoms": 0.25, "formation_energy_eV_per_atom": -0.195, "structure_is_from": "Alexandria"}], "energy_above_that_mixture_meV_per_atom": 35}, "notes_on_the_results": {"notes": ["Through its 4 P, Sr1 shares a face with 1 Rh, edges with 4 Sr and 2 Rh, and corners with 12 Sr (Sr–P–Sr 73 to 137°) and 9 Rh. Through its 2 P, Sr3 shares edges with 1 Sr and 1 Rh, and corners with 8 Sr (Sr–P–Sr 73 to 127°) and 6 Rh. Through its 3 P, Rh1 shares a face with 1 Sr, edges with 3 Sr and 2 Rh, and corners with 9 Sr and 5 Rh (Rh–P–Rh 113 to 134°). Through its 1 P, Rh3 shares corners with 6 Sr and 3 Rh (Rh–P–Rh 113 to 124°).", "The relaxed crystal is itself among the listed phases, one from Alexandria.", "No lower state came from starting with parallel or opposed spins."]}, "run_times": {"relaxation_and_ground_state": ["The learned potential PET-MAD, first guess at the structure, which DFT may not use (14 atoms): 14 s on 4 vCPUs (AMD EPYC).", "r²SCAN single point (14 atoms, 36 k-points, spin-polarised): 21 s on 4 vCPUs (AMD EPYC).", "r²SCAN single point, 11 runs: from 7 s (14 atoms, 120 k-points, light settings) to 51 s (28 atoms, 60 k-points, spin-polarised, light settings) on 16 vCPUs, summing to 3.8 min.", "r²SCAN relaxation (14 atoms, 120 k-points, 6 steps): 21 s on 16 vCPUs (AMD EPYC).", "r²SCAN single point with band energies (14 atoms, 144 k-points, bands at 232 k-points): 30 s on 16 vCPUs (AMD EPYC).", "Together these used 76 vCPU-minutes."]}}